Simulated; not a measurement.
{"what": "Modifying a surface, as before an etch: added Cl, on bare Mo(211)", "coverage": "8 Cl atoms in the cell, which is 8.3 per nm², or 1 for each (1×1) cell of the unreconstructed face", "series": "The coverage changes, through 1, 2, 4, 6, 8, 12 and 16 in the cell.", "method": "Plane-wave PAW DFT in our DFT code, with a smooth cutoff centred on 570 eV, a shifted 3×4 mesh, a dipole correction, and Gaussian smearing of 0.2 eV, extrapolated to zero. Slabs and gases were relaxed in r²SCAN+rVV10. RPBE and rev-vdW-DF2 are single points on the r²SCAN+rVV10 structures and lattice, and of those only rev-vdW-DF2 has dispersion. The cell keeps the untreated lattice, so a modified layer can be strained. Energies have no zero-point, thermal or spin–orbit terms, and none is a barrier. Each slab's energy had a search for lower electronic states, spin-polarised ones included. Each gas is the lowest of a few shapes, in each functional's own lowest spin, which needn't be the measured ground state.", "starting_surface": "Mo₆₄, over 96.8 Å². The slab was cut from the bulk crystal, with 8 atomic layers. The lowest 3 are held at the bulk's places.", "search": "Basin hopping with short anneals, on the learned potentials PET-MAD-XS and PET-MAD-S (1.6), which have no spin, tried 13,365 structures, with the added atoms on the surface, in its bonds and beneath it. The lowest structures with other added elements were also tried here, first on a learned potential. The surface's own atoms could move, but none was added or lost. A structure didn't count if a molecule had come off, if two like added atoms had bonded, if one lay among the held atoms, or if it stood over 6 Å above the starting top. DFT calculated 11 of them and relaxed 4, with PET-MAD-S choosing the optimiser's steps. 5 others went uncalculated, for want of time. The lowest in this cell needn't be the real surface's form, nor one that it can reach.", "known_errors": "This kind's check against measurements passed for structures, and missed for energies and levels. In r²SCAN+rVV10, 25 bond lengths of adatoms on metals, Si and Ge were off by a mean 1.3% (0.03 Å), and the commonest site was right in all 30 layers, though for I on Ni(100) the lowest structure was a rebuilt one, and not the measured overlayer. It overbound H, O, Cl and I on metals by a mean 12% of the bond to the free atom (0.41 eV in 14 cases, against a mark of 8%), and by 28% in the four with a halogen. On those 14, rev-vdW-DF2 erred by 12% and RPBE by 5%. They take the lowest calculated coverage, which can be below the measured one. In r²SCAN+rVV10, eight changes of a work function, ionisation energy or electron affinity were off by a mean 38% (0.51 eV, against a mark of 25%), and 11 of 12 measured signs were right. The largest error was 87% (2.6 eV), for O on diamond, where the search found a rebuilt layer that the real surface needn't have. Against nine measured enthalpies of reactions among main-group gases, the bare electronic energies were off by a mean 2% (0.16 eV) in r²SCAN+rVV10, 8% in RPBE, 5% in rev-vdW-DF2 and 2% in HSE06. Against four of tungsten's fluorides, which also lack spin–orbit coupling, r²SCAN+rVV10 overbound by a mean 7% (0.9 eV). Removal energies haven't been checked against measurements, and aren't etch rates. They can jump by several eV between coverages, with how well the hole heals. Of about 1,600 whose remaining atoms another calculation also reached, a fifth were over 10% lower with the rest in its lowest known form. RPBE's removal energies can be far below the others'. In one test each on Si, TiN and HfO₂, relaxing the slabs in RPBE at its own volume raised them by 1, 5 and 19% (up to 0.65 eV), which closed under a fifth of that difference. A second search, twice as hard and from another seed, ended over 0.05 eV a cell above or below the first in 3 of 78 plain overlayers, and in 33 of 76 rebuilt layers. Those 33 differed by a median 3% of the mean reaction energy (0.04 eV), and four by over 10%. On the same structures and one k-point, VASP differed from our DFT code by a mean 0.7% in both 173 reaction energies (0.01 eV) and 100 removal energies (0.03 eV).", "doubts": ["Some of these results are doubtful; see the notes after them."], "lowest_structure_in_r²SCAN+rVV10": "The added atoms lie on the surface, and break none of its back bonds.", "reaction_energies_eV (negative is downhill)": [{"reaction": "1/2 Cl₂(g) → Cl(surface)", "mean_from_the_starting_surface": {"r²SCAN+rVV10": -3.22, "RPBE": -2.48, "rev-vdW-DF2": -2.95}, "methods_on_its_sign": "they agree", "mean_from_6_to_8_in_the_cell": {"r²SCAN+rVV10": -2.83, "RPBE": -1.93, "rev-vdW-DF2": -2.56}}, {"reaction": "Cl(g) → Cl(surface)", "mean_from_the_starting_surface": {"r²SCAN+rVV10": -4.53, "RPBE": -3.77, "rev-vdW-DF2": -4.36}, "methods_on_its_sign": "they agree"}, {"reaction": "HCl(g) → Cl(surface) + 1/2 H₂(g)", "mean_from_the_starting_surface": {"r²SCAN+rVV10": -2.26, "RPBE": -1.57, "rev-vdW-DF2": -2.09}, "methods_on_its_sign": "they agree"}], "taking_off_an_atom": {"about": "The energy to take one atom of the surface into the gas, alone or with ligands from within 5 Å. PET-MAD-S ranked up to 12 unlike atoms that have enough within that reach, mostly with only their own and the nearest others, and DFT relaxed what the easiest of those left behind. That had no further search, so each value is an upper bound on its reaction's energy in this cell. A lone atom was taken from a modified site. Bonds and moves are net changes, since a like atom can drop into the hole. Only these products were tried.", "from_this_surface": [{"leaves_as": "Mo(g)", "its_unpaired_electrons_in_r²SCAN+rVV10": 6, "energy_eV": {"r²SCAN+rVV10": 6.85, "RPBE": 6.29, "rev-vdW-DF2": 7.51}, "methods_on_the_sign": "they agree", "bonds_cut": {"Mo–Mo": 5, "Mo–Cl": 2}, "atoms_tried": 3, "largest_move_of_the_rest_Å": 1.22}, {"leaves_as": "MoCl₄(g)", "its_unpaired_electrons_in_r²SCAN+rVV10": 2, "energy_eV": {"r²SCAN+rVV10": 8.43, "RPBE": 5.17, "rev-vdW-DF2": 8.02}, "methods_on_the_sign": "they agree", "bonds_cut": {"Mo–Mo": 5, "Mo–Cl": 9}, "net_bonds_gained_by_the_rest": {"Mo–Cl": -1}, "its_ligands": "It had 2 of its 4 ligands, and took 2 from other atoms.", "atoms_tried": 4, "largest_move_of_the_rest_Å": 1.13, "doubts": ["Some of these results are doubtful; see the notes after them."], "with_the_rest_in_its_lowest_known_form": {"about": "Another calculation reached a lower structure of the remaining atoms, by taking Mo off the surface with added Cl (4 in the cell). Getting there from this one may take several hops, which weren't calculated.", "energy_eV": {"r²SCAN+rVV10": 7.86, "RPBE": 4.64, "rev-vdW-DF2": 7.46}, "doubts": ["Some of these results are doubtful; see the notes after them."], "notes_on_the_results": {"doubts": ["It's magnetic in r²SCAN+rVV10 (1.0 μB over all atoms) but hardly or not at all in RPBE, so that may be r²SCAN's known excess of magnetism."]}}, "notes_on_the_results": {"doubts": ["It's magnetic in r²SCAN+rVV10 (0.9 μB over all atoms) but hardly or not at all in RPBE, so that may be r²SCAN's known excess of magnetism."]}}, {"leaves_as": "MoCl₅(g)", "its_unpaired_electrons_in_r²SCAN+rVV10": 1, "energy_eV": {"r²SCAN+rVV10": 10.81, "RPBE": 7.08, "rev-vdW-DF2": 9.95}, "methods_on_the_sign": "they agree", "bonds_cut": {"Mo–Mo": 5, "Mo–Cl": 11}, "net_bonds_gained_by_the_rest": {"Mo–Cl": -1}, "its_ligands": "It had 2 of its 5 ligands, and took 3 from other atoms.", "atoms_tried": 3, "largest_move_of_the_rest_Å": 1.64, "doubts": ["Some of these results are doubtful; see the notes after them."], "notes_on_the_results": {"doubts": ["It's magnetic in r²SCAN+rVV10 (1.3 μB over all atoms) but hardly or not at all in RPBE, so that may be r²SCAN's known excess of magnetism."]}}], "from_the_starting_surface": [{"leaves_as": "Mo(g)", "its_unpaired_electrons_in_r²SCAN+rVV10": 6, "energy_eV": {"r²SCAN+rVV10": 7.0, "RPBE": 6.47, "rev-vdW-DF2": 7.65}, "methods_on_the_sign": "they agree", "bonds_cut": {"Mo–Mo": 5}, "atoms_tried": 3, "largest_move_of_the_rest_Å": 0.06, "doubts": ["Some of these results are doubtful; see the notes after them."], "notes_on_the_results": {"doubts": ["It's magnetic in r²SCAN+rVV10 (1.6 μB over all atoms) but hardly or not at all in RPBE, so that may be r²SCAN's known excess of magnetism.", "In r²SCAN+rVV10 the program warned of: unconfirmed state.", "In RPBE the program warned of: unconfirmed state.", "In rev-vdW-DF2 the program warned of: unconfirmed state."]}}]}, "the_modified_layer": {"about": "All in r²SCAN+rVV10, as means over each group. For the surface's own atoms, two numbers are the values before and after the modification. Bonds are judged by distance. A back bond joins two of the starting surface's atoms, other than H and terminal groups, and counts as broken once it's 25% longer or another atom has gone into it. ICOHP (more negative for a stronger covalent bond, and not a bond energy) and the bond order ICOBI come from our DFT code's own, still provisional projection, and compare only between bonds of the same elements. Bader's charges are left out where their basins are in doubt. Löwdin's depend on the projection, and show only trends.", "added_atoms": [{"atoms": "4 Cl, bonded to 2 Mo", "height_over_those_Å": 2.03, "Bader_charge_e": -0.58, "Löwdin_charge_e": -0.3, "Cl–Mo": {"length_Å": 2.465, "ICOHP_eV": -2.64, "ICOBI": 0.38}}, {"atoms": "4 Cl, bonded to 3 Mo", "height_over_those_Å": 1.81, "Bader_charge_e": -0.6, "Löwdin_charge_e": -0.23, "Cl–Mo": {"length_Å": 2.565, "range_Å": [2.48, 2.67], "ICOHP_eV": -1.93, "ICOBI": 0.28}}], "lowest_and_highest_added_atom_over_the_starting_top_Å": [1.52, 2.11], "mean_distance_to_the_nearest_like_added_atom_Å": {"Cl": 3.37}, "the_surface's_atoms": [{"atoms": "4 Mo, bonded to 1 Cl of the added atoms", "rise_Å": 0.05, "Bader_charge_e": [0.05, 0.21], "change_of_Löwdin_charge_e": 0.1, "back_bonds_an_atom": {"before": 7.0, "kept": 7.0}, "kept_back_bonds": {"to": "Mo", "length_Å": [2.704, 2.731], "ICOHP_eV": [-2.13, -2.02], "ICOBI": [0.56, 0.529]}}, {"atoms": "8 Mo, bonded to 2 Cl of the added atoms", "rise_Å": 0.07, "Bader_charge_e": [-0.16, 0.34], "change_of_Löwdin_charge_e": 0.23, "back_bonds_an_atom": {"before": 5.0, "kept": 5.0}, "kept_back_bonds": {"to": "Mo", "length_Å": [2.644, 2.681], "ICOHP_eV": [-2.58, -2.28], "ICOBI": [0.743, 0.645]}}], "broken_back_bonds_in_the_cell": 0, "the_cell's_net_and_summed_absolute_moments_μB": {"before": [0.0, 1.5]}}, "levels_eV": {"work_function_before_and_after": {"r²SCAN+rVV10": [4.2, 5.03], "RPBE": [3.93, 4.82], "rev-vdW-DF2": [4.35, 5.12]}, "its_change": {"r²SCAN+rVV10": 0.83, "RPBE": 0.89, "rev-vdW-DF2": 0.77}}, "other_structures": {"others_that_r²SCAN+rVV10_relaxed_to_within_0.01_to_0.2_eV_a_cell": 1, "some_with_other_sites_or_bonds (which needn't be the next lowest)": [{"r²SCAN+rVV10_energy_above_this_one_eV_a_cell": 2.32, "added_atoms": "4 Cl bonded to 2 Mo; 4 Cl bonded to 3 Mo. Broken bonds of the surface's own: 4. New ones: 3."}]}, "structure": {"about": "Relaxed in r²SCAN+rVV10, in Cartesian Å, and without its 32 deepest atoms.", "cell": [[10.891, 0.0, 0.0], [0.0, 8.893, 0.0], [0.0, 0.0, 28.0]], "added": ["Cl 4.95 0.48 12.89", "Cl 10.40 4.93 12.89", "Cl 10.40 0.49 12.89", "Cl 4.95 4.93 12.89", "Cl 2.18 2.96 12.30", "Cl 7.63 7.40 12.30", "Cl 7.63 2.96 12.30", "Cl 2.18 7.40 12.30"], "others": ["Mo 6.28 4.47 10.86", "Mo 0.83 0.03 10.86", "Mo 6.28 0.03 10.86", "Mo 0.83 4.47 10.86", "Mo 3.68 4.40 10.84", "Mo 9.12 8.85 10.84", "Mo 3.68 8.85 10.84", "Mo 9.12 4.40 10.84", "Mo 7.28 6.64 9.76", "Mo 7.28 2.19 9.76", "Mo 1.83 6.64 9.76", "Mo 1.83 2.19 9.76", "Mo 4.57 2.24 9.65", "Mo 10.01 6.69 9.65", "Mo 4.57 6.69 9.65", "Mo 10.01 2.24 9.65", "Mo 5.52 4.44 8.40", "Mo 0.07 8.89 8.40", "Mo 5.52 8.89 8.40", "Mo 0.07 4.44 8.40", "Mo 8.20 8.89 8.38", "Mo 2.76 4.44 8.38", "Mo 8.20 4.44 8.38", "Mo 2.76 8.89 8.38", "Mo 9.10 2.22 7.17", "Mo 9.10 6.66 7.17", "Mo 3.66 2.22 7.17", "Mo 3.65 6.66 7.17", "Mo 6.38 2.21 7.15", "Mo 0.93 6.66 7.15", "Mo 6.38 6.66 7.15", "Mo 0.93 2.21 7.15"]}, "notes_on_the_results": {"doubts": ["Of the starting surface: It's magnetic in r²SCAN+rVV10 (1.5 μB over all atoms) but hardly or not at all in RPBE, so that may be r²SCAN's known excess of magnetism."]}, "run_times": ["r²SCAN+rVV10 relaxation of the starting surface in our DFT code, with other functionals' single points (64 atoms): 2,673 s on 32 vCPUs (AMD EPYC).", "r²SCAN+rVV10 relaxations of a gas in our DFT code, with other functionals' single points, 7 runs (1 to 6 atoms): 29 to 924 s each on 8 vCPUs (AMD EPYC, Intel Xeon).", "relaxations with the treatment undone, on the learned potential PET-MAD-S (1.6): 24 s on 32 vCPUs (AMD EPYC 9755).", "r²SCAN+rVV10 relaxations of the surfaces that products leave behind, in our DFT code, with other functionals' single points, 2 runs (63 to 67 atoms): 2,198 to 14,336 s each on 32 vCPUs (AMD EPYC, Intel Xeon).", "basin hopping on the learned potentials PET-MAD-XS and PET-MAD-S (1.6), 2 runs (72 atoms): 970 to 1,416 s each on 16 vCPUs (AMD EPYC, Intel Xeon).", "r²SCAN+rVV10 relaxations of a coverage's candidates in our DFT code, with other functionals' single points (72 atoms): 16,969 s on 32 vCPUs (AMD EPYC).", "relaxations with a learned potential, and not DFT, 2 runs (72 atoms): 1 s each on one shared H100."]}